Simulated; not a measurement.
{"series": "Permittivity and gap: rock-salt MO, stress-free", "what_changes": "M", "about": "These values are gathered from the members' own records, and the series may have further members that aren't given here. A pair of members is compared in the methods that have both. The methods disagree on it if two put it in opposite orders, each by more than any stated margin, and it's otherwise too close to tell if one is within that margin. Signs are counted likewise. A percentage is null where the mean size is within the margin. Agreement between methods doesn't show that they're right.", "quantities": [{"quantity": "1000 over the mean static permittivity", "methods_and_checks": [{"for": ["Ba", "Be", "Ca", "Sr", "Zn"], "about": "DFT in VASP at 0 K, in small ordered cells, from structures that the learned potential PET-MAD proposed. Each functional has its own relaxations. Of the checks against measurements that bear on such cells, r²SCAN+rVV10 passed 2 and missed none, as the members' records say."}, {"for": ["Mg"], "about": "DFT in VASP at 0 K, in small ordered cells, from structures that the learned potential PET-MAD proposed. Each functional has its own relaxations. Of the checks against measurements that bear on such cells, r²SCAN+rVV10 passed 2 and missed none, as the members' records say. Measured films of about Mg₁₃Be₃O₁₆ have a permittivity of 18 (Lee and others), nearly twice MgO's, which this method misses: r²SCAN+rVV10 gives about 9.6, against MgO's 9.5."}], "members": [{"member": "Ba", "note": "Its own record lists a doubt.", "r²SCAN+rVV10": 18.8, "PBEsol": 9.2, "LDA": 10.5}, {"member": "Be", "note": "Its own record lists a doubt.", "PBEsol": 4.7, "LDA": 4.3}, {"member": "Ca", "r²SCAN+rVV10": 70.5, "PBEsol": 63.6, "LDA": 67.1}, {"member": "Mg", "r²SCAN+rVV10": 105.7, "PBEsol": 99.1, "LDA": 106.3}, {"member": "Sr", "r²SCAN+rVV10": 58.7, "PBEsol": 50.9, "LDA": 54.1}, {"member": "Zn", "note": "Its own record lists a doubt.", "r²SCAN+rVV10": 45.2, "PBEsol": 38.3, "LDA": 41.6}], "agreement": {"margin": 0.8, "all methods": {"on_each_member's_sign": {"agree": 6, "disagree": 0}, "on_each_pair's_order": {"agree": 15, "disagree": 0}}, "LDA against PBEsol": {"on_each_member's_sign": {"agree": 6, "disagree": 0}, "on_each_pair's_order": {"agree": 15, "disagree": 0}, "mean_difference": 3.02, "mean_absolute_difference_as_percent_of_the_mean_size": 7.1, "mean_absolute_difference_in_changes_between_members_as_percent_of_their_mean_size": 6.9}, "r²SCAN+rVV10 against PBEsol": {"on_each_member's_sign": {"agree": 5, "disagree": 0}, "on_each_pair's_order": {"agree": 10, "disagree": 0}, "mean_difference": 7.56, "mean_absolute_difference_as_percent_of_the_mean_size": 14.5, "mean_absolute_difference_in_changes_between_members_as_percent_of_their_mean_size": 3.4}}}, {"quantity": "the permittivity between fields of ±1 MV/cm along the most polarisable axis", "methods_and_checks": ["DFT in VASP at 0 K, in small ordered cells, from structures that the learned potential PET-MAD proposed. Each functional has its own relaxations. For such cells it has no check against measurements."], "members": [{"member": "Ba", "note": "Its own record lists a doubt.", "r²SCAN+rVV10": 51.3, "PBEsol": 88.2, "LDA": 82.2}, {"member": "Be", "note": "Its own record lists a doubt.", "PBEsol": 162.0, "LDA": 167.0}, {"member": "Ca", "r²SCAN+rVV10": 14.2, "PBEsol": 15.7, "LDA": 14.9}, {"member": "Mg", "r²SCAN+rVV10": 9.47, "PBEsol": 10.1, "LDA": 9.4}, {"member": "Sr", "r²SCAN+rVV10": 16.9, "PBEsol": 19.6, "LDA": 18.7}, {"member": "Zn", "note": "Its own record lists a doubt.", "r²SCAN+rVV10": 22.0, "PBEsol": 26.1, "LDA": 24.1}], "agreement": {"margin": 4.9, "all methods": {"on_each_member's_sign": {"agree": 6, "disagree": 0}, "on_each_pair's_order": {"agree": 13, "disagree": 0, "too_close_to_tell": 2}}, "LDA against PBEsol": {"on_each_member's_sign": {"agree": 6, "disagree": 0}, "on_each_pair's_order": {"agree": 14, "disagree": 0, "too_close_to_tell": 1}, "mean_difference": -0.9, "mean_absolute_difference_as_percent_of_the_mean_size": 4.8, "mean_absolute_difference_in_changes_between_members_as_percent_of_their_mean_size": 6.0}, "r²SCAN+rVV10 against PBEsol": {"on_each_member's_sign": {"agree": 5, "disagree": 0}, "on_each_pair's_order": {"agree": 8, "disagree": 0, "too_close_to_tell": 2}, "mean_difference": -9.17, "mean_absolute_difference_as_percent_of_the_mean_size": 28.7, "mean_absolute_difference_in_changes_between_members_as_percent_of_their_mean_size": 45.1}}}, {"quantity": "the gap, in eV", "methods_and_checks": ["DFT in VASP at 0 K, in small ordered cells, from structures that the learned potential PET-MAD proposed. Each functional has its own relaxations, but for the hybrids and any G₀W₀, which are on the r²SCAN+rVV10 structures. Of the checks against measurements that bear on such cells, HSE06 passed 1 and missed none, as the members' records say."], "members": [{"member": "Ba", "note": "Its own record lists a doubt.", "r²SCAN+rVV10": 2.28, "PBEsol": 1.84, "LDA": 1.67, "HSE06": 3.31, "dielectric-dependent hybrid": 3.9, "G₀W₀": 3.67}, {"member": "Be", "note": "Its own record lists a doubt.", "r²SCAN+rVV10": 9.44, "PBEsol": 8.23, "LDA": 8.47, "HSE06": 10.31, "dielectric-dependent hybrid": 11.31, "G₀W₀": 11.27}, {"member": "Ca", "r²SCAN+rVV10": 4.16, "PBEsol": 3.54, "LDA": 3.44, "HSE06": 5.34, "dielectric-dependent hybrid": 6.17, "G₀W₀": 6.41}, {"member": "Mg", "r²SCAN+rVV10": 5.75, "PBEsol": 4.65, "LDA": 5.04, "HSE06": 6.66, "dielectric-dependent hybrid": 8.11, "G₀W₀": 7.8}, {"member": "Sr", "r²SCAN+rVV10": 3.75, "PBEsol": 3.19, "LDA": 3.11, "HSE06": 4.81, "dielectric-dependent hybrid": 5.62, "G₀W₀": 5.32}, {"member": "Zn", "note": "Its own record lists a doubt.", "r²SCAN+rVV10": 1.56, "PBEsol": 0.86, "LDA": 1.11, "HSE06": 2.78, "dielectric-dependent hybrid": 2.85, "G₀W₀": 2.67}], "agreement": {"margin": 0.02, "all methods": {"on_each_member's_sign": {"agree": 6, "disagree": 0}, "on_each_pair's_order": {"agree": 15, "disagree": 0}}, "PBEsol against r²SCAN+rVV10": {"on_each_member's_sign": {"agree": 6, "disagree": 0}, "on_each_pair's_order": {"agree": 15, "disagree": 0}, "mean_difference": -0.772, "mean_absolute_difference_as_percent_of_the_mean_size": 17.2, "mean_absolute_difference_in_changes_between_members_as_percent_of_their_mean_size": 11.1}, "LDA against r²SCAN+rVV10": {"on_each_member's_sign": {"agree": 6, "disagree": 0}, "on_each_pair's_order": {"agree": 15, "disagree": 0}, "mean_difference": -0.683, "mean_absolute_difference_as_percent_of_the_mean_size": 15.2, "mean_absolute_difference_in_changes_between_members_as_percent_of_their_mean_size": 6.0}, "HSE06 against r²SCAN+rVV10": {"on_each_member's_sign": {"agree": 6, "disagree": 0}, "on_each_pair's_order": {"agree": 15, "disagree": 0}, "mean_difference": 1.05, "mean_absolute_difference_as_percent_of_the_mean_size": 23.3, "mean_absolute_difference_in_changes_between_members_as_percent_of_their_mean_size": 5.2}, "dielectric-dependent hybrid against r²SCAN+rVV10": {"on_each_member's_sign": {"agree": 6, "disagree": 0}, "on_each_pair's_order": {"agree": 15, "disagree": 0}, "mean_difference": 1.84, "mean_absolute_difference_as_percent_of_the_mean_size": 40.9, "mean_absolute_difference_in_changes_between_members_as_percent_of_their_mean_size": 13.0}, "G₀W₀ against r²SCAN+rVV10": {"on_each_member's_sign": {"agree": 6, "disagree": 0}, "on_each_pair's_order": {"agree": 15, "disagree": 0}, "mean_difference": 1.7, "mean_absolute_difference_as_percent_of_the_mean_size": 37.9, "mean_absolute_difference_in_changes_between_members_as_percent_of_their_mean_size": 15.8}}}]}